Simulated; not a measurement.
{"formula": "C4H7BF2N2O2", "space_group": "P2_1/c", "property": "relaxed structure and formation energy", "method": {"name": "r²SCAN+rVV10", "program": "dft", "known_error": "On molecular and organic crystals with hydrogen in our tests, none with a Hubbard U, it put 14 formation energies 0.1 eV per atom below their measured enthalpies, and made volumes 5% too small, on average. Its competing phases and elements may have used any of our builds. Put on one zero, their energies agreed within 0.13 meV per atom in nine of ten, but about one magnetic run in fifty ended in another state."}, "notes": ["The hull is built from a list of measured and predicted phases of these elements, in the same method. Most of those were relaxed by a learned potential and then loosely by DFT, which in a few left the potential's cell as it was.", "The formation energy leaves out zero-point energy, which matters with so much hydrogen.", "The cohesive energy is relative to free atoms, and not to free molecules.", "An organic compound can lie far above the hull and still keep, since its bonds change only over high barriers.", "The groups are judged by their atoms' distances, and leave out bonds to metals.", "A label such as C1 counts that element's sites, in the structure's order.", "The formation energy is relative to graphite, H₂ molecules, α-rhombohedral B, O₂ molecules, N₂ molecules and F₂ molecules.", "Our list of phases has no other structure of this formula, so none was compared.", "In a crystal of molecules, the gap in r²SCAN+rVV10 was typically 35 to 45% narrower than by G₀W₀ in our tests."], "values": {"formation_energy_eV_per_atom": -0.737, "energy_above_hull_meV_per_atom": 299, "cohesive_energy_eV_per_atom": 4.66, "band_gap_eV": 3.2, "gap_is_direct": true, "least_direct_gap_eV": 3.2, "density_g_per_cm3": 1.69, "volume_Å3_per_atom": 8.95, "magnetic_order": "none", "covalent_groups_of_non_metals_per_formula_unit": {"C4H7BF2N2O2": 1}, "dimensions_of_bonding": 0, "is_polar": false, "nearest_neighbours_Å": {"C–H": 1.08, "C–N": 1.29, "C–O": 1.3, "O–N": 1.36, "B–F": 1.37}, "neighbours": {"C1": "1 O at 1.30 Å, 1 N at 1.31 Å and 1 C at 1.45 Å", "C2 and C4": "3 H at 1.08 to 1.09 Å and 1 N at 1.46 Å", "C3": "1 H at 1.08 Å, 1 N at 1.29 Å and 1 C at 1.45 Å (N–C–C 123°)", "H1, H2, H3, H4, H5, H6 and H7": "1 C at 1.08 to 1.09 Å", "B": "2 F at 1.37 and 1.39 Å and 2 O at 1.47 and 1.50 Å", "O1": "1 C at 1.30 Å and 1 B at 1.50 Å (C–O–B 118°)", "O2": "1 N at 1.36 Å and 1 B at 1.47 Å (N–O–B 118°)", "N1": "3 C (1 at 1.31 and 2 at 1.46 Å)", "N2": "1 C at 1.29 Å and 1 O at 1.36 Å (C–N–O 118°)", "F1 and F2": "1 B at 1.37 to 1.39 Å"}, "lowest_mixture_of_other_formulas": [{"formula": "NH4F", "space_group": "P-43m", "share_of_atoms": 0.302, "formation_energy_eV_per_atom": -0.962, "structure_is_from": "our own calculations"}, {"formula": "C", "share_of_atoms": 0.208}, {"formula": "NH4B3O5", "space_group": "C2/c", "share_of_atoms": 0.175, "formation_energy_eV_per_atom": -1.793, "structure_is_from": "the Materials Project"}, {"formula": "NH4BF4", "space_group": "Pnma", "share_of_atoms": 0.152, "formation_energy_eV_per_atom": -1.911, "structure_is_from": "the Materials Project"}, {"formula": "NH4HCO3", "space_group": "Pccn", "share_of_atoms": 0.146, "formation_energy_eV_per_atom": -0.965, "structure_is_from": "the Materials Project"}, {"formula": "N2", "space_group": "P4_2/mnm", "share_of_atoms": 0.018, "formation_energy_eV_per_atom": -0.047, "structure_is_from": "the Materials Project"}], "energy_above_that_mixture_meV_per_atom": 299}, "measured": ["Measured at 120 K: a = 6.727 Å, b = 13.548 Å, c = 8.879 Å and β = 121.70° (Morita et al., The Journal of Organic Chemistry, 2015; COD 4036189). The relaxed volume is 6.4% smaller. In the measured cell, the relaxed fractional coordinates put every atom but H within 0.15 Å of its measured place, and every H within 0.27 Å. A measured place of H is often rough, above all where it was found with X-rays, which hardly see H and put it too near the atom that it is bonded to.", "Measured: volume 9.56 Å³/atom (120 K, diffraction)."], "structure": {"cell": {"a": 6.623, "b": 13.038, "c": 8.83, "beta": 122.33}, "sites": [["C", "4e", 0.0422, 0.1229, 0.41], ["C", "4e", 0.0852, 0.5856, 0.4008], ["C", "4e", 0.276, 0.0763, 0.4842], ["C", "4e", 0.3419, 0.6818, 0.3282], ["H", "4e", 0.0756, 0.0395, 0.157], ["H", "4e", 0.0794, 0.6461, 0.4834], ["H", "4e", 0.2402, 0.5368, 0.4831], ["H", "4e", 0.3441, 0.057, 0.4005], ["H", "4e", 0.3271, 0.7355, 0.2291], ["H", "4e", 0.3913, 0.7219, 0.4515], ["H", "4e", 0.4786, 0.6247, 0.3568], ["B", "4e", 0.1687, 0.158, 0.7153], ["O", "4e", 0.0188, 0.6542, 0.9805], ["O", "4e", 0.3377, 0.0723, 0.7631], ["N", "4e", 0.1136, 0.6311, 0.2628], ["N", "4e", 0.4115, 0.0498, 0.6502], ["F", "4e", 0.059, 0.1477, 0.8095], ["F", "4e", 0.2887, 0.2509, 0.7509]], "relaxed_in": "r²SCAN+rVV10", "before_relaxation": {"source": "a measured one from the Crystallography Open Database", "space_group": "P2_1/c", "cell": {"a": 6.727, "b": 13.548, "c": 8.879, "beta": 121.7}, "sites": [["C", "4e", 0.0364, 0.124, 0.4036], ["C", "4e", 0.0865, 0.5916, 0.4045], ["C", "4e", 0.2652, 0.077, 0.4732], ["C", "4e", 0.3421, 0.6799, 0.3252], ["H", "4e", 0.0496, 0.0477, 0.1483], ["H", "4e", 0.0626, 0.6455, 0.4669], ["H", "4e", 0.2265, 0.5542, 0.4884], ["H", "4e", 0.3186, 0.0669, 0.3943], ["H", "4e", 0.3304, 0.7207, 0.2297], ["H", "4e", 0.3845, 0.7216, 0.4281], ["H", "4e", 0.4621, 0.6292, 0.3583], ["B", "4e", 0.1668, 0.1524, 0.7101], ["O", "4e", 0.0169, 0.6552, 0.9841], ["O", "4e", 0.321, 0.0677, 0.7487], ["N", "4e", 0.1164, 0.6324, 0.2646], ["N", "4e", 0.3972, 0.0488, 0.6343], ["F", "4e", 0.0558, 0.1419, 0.8013], ["F", "4e", 0.2896, 0.2402, 0.7522]]}}, "notes_on_the_results": {"notes": ["DFT reaches this structure both by itself and after a learned potential has taken the relaxation's first steps. No distortion of lower symmetry was looked for, except any that an order of spins or orbitals brings, so the crystal may be unstable against one.", "Its volume ends 6% smaller than in the measured structure from which it began. The calculation leaves out thermal and zero-point expansion.", "The strongest bonds, judged by their lengths, form separate C₄H₇BO₂N₂F₂ groups, and the shortest contact between those is H–N at 2.35 Å. Between atoms other than H it is C–F at 2.99 Å.", "The NH₄F in the mixture lies 11 meV per atom below a measured form, which is in space group P6_3mc (COD 2107259).", "The relaxed crystal is itself among the listed phases, and the Materials Project or the COD lists a sample in its space group.", "No moments survive from a start with parallel spins.", "The band gap is direct, at the zone-boundary point k = (0.5, 0, 0). The valence bands are as high at a point near k = (0.41, 0, −0.68), to within 0.01 eV. Here k is in the reciprocal axes of the conventional cell."]}, "run_times": {"relaxation_and_ground_state": ["The learned potential PET-MAD, first guess at the structure, which DFT may not use (72 atoms): 47 s on 4 vCPUs (AMD EPYC).", "r²SCAN+rVV10 single point, 2 runs (72 atoms, spin-polarised): 16 s (20 k-points) and 37 s (12 k-points) on 16 vCPUs (Intel Xeon).", "r²SCAN+rVV10 relaxation, 4 runs (72 atoms): from 23 s (12 k-points, 8 steps) to 38 s (12 k-points, 20 steps) on 16 vCPUs, summing to 2.0 min.", "r²SCAN+rVV10 single point with band energies, 2 runs (72 atoms, 20 k-points): 19 s (bands at 15 k-points) and 25 s (bands at 50 k-points) on 16 vCPUs (Intel Xeon).", "Together these used 61 vCPU-minutes."]}}